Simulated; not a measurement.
{"material": "amorphous Si₅₉Al₄₁ oxynitride with 47% N", "nominal_atomic_percent": {"Al": 16.71, "N": 27.84, "O": 31.4, "Si": 24.05}, "how_its_cells_were_made": "The learned potential PET-MAD-S 1.6 cooled 6 melts of about 101 atoms (starting temperature 3800 to 4300 K) at 85 to 94 K/ps, with its pressure corrected to DFT's, to 45% of their starting temperature, and then to 300 K in a few ps. VASP, in r²SCAN+rVV10 without spin, then relaxed each glass's atoms and volume at 0 K. Springs kept the hot anions from pairing. So fast a quench leaves more disorder than a real glass has, and the composition may really crystallise or unmix.", "cells": 6, "density": {"method": "The volume that VASP's r²SCAN+rVV10 gave after the learned potential's quench.", "known_error": "It was 4% from the measured density (root mean square) in 45 oxide glasses and dense films.", "g_per_cm3": 2.93}, "thermal_conductivity": {"method": "Calculated by the harmonic theory of Allen and Feldman, in r²SCAN+rVV10 without spin, by our plane-wave PAW DFT code. That relaxed each cell's atoms again at its volume, to 0.003 eV/Å, and found its force constants by perturbation theory, at 500 eV and Γ. They were interpolated to 4×4×4 wavevectors, with the long-ranged forces of the Born charges. A mode's diffusivity sums its couplings to the others by the heat flux, and we gave that sum's delta function a Gaussian's standard deviation of 1.6 to 1.7 meV, which is four spacings of the lower half of the modes. The modes have Bose–Einstein statistics, and the structure is frozen at every temperature. Anharmonicity, the long free paths of sound waves, any electrons' heat and a film's interfaces are left out.", "known_error": "It usually reads low, and it failed its check on films. For about 55 bulk oxide glasses at room temperature, it gave a median 0.8 of the measured value, and 0.65 to 1.1 for eight in ten. About a quarter of those were measured as diffusivities, which we multiplied by our own heat capacities. For 19 oxide and nitride films the median was 0.8 too, but that range was 0.5 to 1.6, and it predicted the changes between one laboratory's films no better than assuming none. In–Zn and In–Ga–Zn oxides read 0.45 to 0.75, and no oxide of Hf or Zr could be checked. Other temperatures are nearly unchecked, and the cold values can be much lower still, as Si₃N₄'s was at 100 K.", "numerical_tests": "In tests on three to fourteen oxide cells each, other k-points, a higher cutoff or HSE06 moved the value at 300 K by under 2%. Twice the atoms moved Al₂O₃'s by 2%, and SiO₂'s by −1 ± 8%. VASP's force constants, with our own sum, agreed within 3% in two cells.", "cautions": ["Some of these results are doubtful; see the notes after them."], "at_300_k_w_per_m_k": 1.3, "its_standard_error_over_the_cells": 0.04, "by_cell_at_300_k_w_per_m_k": {"1": 1.26, "2": 1.32, "3": 1.31, "4": 1.21, "5": 1.21, "6": 1.47}, "thermal_diffusivity_at_300_k_mm2_per_s": 0.604, "by_temperature_w_per_m_k": {"100 K": 0.498, "150 K": 0.789, "200 K": 1.01, "250 K": 1.17, "300 K": 1.3, "400 K": 1.46, "500 K": 1.56, "600 K": 1.62}, "notes_on_the_results": {"cautions": ["In cells 1, 3, 4 and 6, halving or doubling the Gaussian changes the value at 100 K by 11 to 13%."]}}, "minimum_thermal_conductivity": {"method": "Cahill and Pohl's formula, for comparison, with the speeds of sound from Voigt's averages of VASP's r²SCAN+rVV10 elastic constants. For those a learned potential proposed how the ions follow a strain.", "known_error": "For about 75 oxides and nitrides, the value at 300 K was a median 1.0 times the measured one, and 0.7 to 1.6 for eight in ten. Such cells' Young's moduli average about a fifth under the measured ones, so the speeds are probably a tenth low.", "longitudinal_and_transverse_speeds_km_per_s": [8.65, 4.9], "at_300_k_w_per_m_k": 1.5, "at_high_temperature_w_per_m_k": 2.0}, "thermodynamics": {"method": "Our harmonic sums over the same r²SCAN+rVV10 modes of our DFT code, at constant volume.", "known_error": "They weren't checked against measurements. They leave out anharmonicity, expansion, the glass transition and the configurational entropy.", "heat_capacity_j_per_g_k": {"100 K": 0.202, "150 K": 0.362, "200 K": 0.506, "250 K": 0.63, "300 K": 0.732, "400 K": 0.882, "500 K": 0.98, "600 K": 1.04}, "vibrational_entropy_at_300_k_j_per_k_and_mole_of_atoms": 11.8, "zero_point_energy_mev_per_atom": 103.0}, "vibrations": {"method": "Our sums over the same harmonic r²SCAN+rVV10 modes and Allen–Feldman diffusivities of our DFT code, with the cells pooled. A participation ratio is 1 where all atoms share a mode's energy equally.", "known_error": "They weren't checked against measurements. In four cells of various glasses, VASP's wavenumbers agreed within about 5 cm⁻¹ (root mean square). So small a cell describes the lowest band poorly, and overstates a localised mode's participation ratio.", "columns": ["per cent of the modes", "their mean diffusivity in mm²/s", "per cent of the conductivity at 300 K", "their mean participation ratio at Γ", "per cent of the infrared intensity at Γ, by the Born charges of every cell"], "by_wavenumber_per_cm": {"0 to 100": [1.7, 1.715, 8.2, 0.32, 0.2], "100 to 200": [9.4, 0.839, 21.0, 0.45, 1.3], "200 to 300": [13.1, 0.726, 23.6, 0.47, 2.2], "300 to 400": [13.6, 0.635, 19.3, 0.48, 4.9], "400 to 500": [11.9, 0.526, 12.1, 0.47, 7.5], "500 to 600": [9.3, 0.426, 6.4, 0.42, 8.5], "600 to 700": [9.1, 0.333, 4.0, 0.36, 11.2], "700 to 800": [8.5, 0.251, 2.2, 0.28, 14.9], "800 to 900": [7.5, 0.229, 1.4, 0.21, 17.9], "900 to 1000": [6.1, 0.22, 0.8, 0.16, 14.1], "1000 to 1100": [6.0, 0.229, 0.6, 0.15, 11.5], "1100 to 1200": [3.3, 0.234, 0.3, 0.1, 5.0], "1200 to 1300": [0.5, 0.083, 0.0, 0.03, 0.9]}}, "dielectric_response": {"method": "Perturbation theory in r²SCAN+rVV10 by our DFT code, on a shifted 2×2×2 mesh, with the ions' part from the harmonic modes at Γ. One soft mode can dominate that part in a cell, so these are medians over every cell.", "known_error": "These weren't themselves checked against measurements. In 356 oxide cells both constants were a median 2% above those of a method in VASP, whose static constant erred by about 25% against measured oxides. That one was 1.6 to 1.8 times too high for five of nine films with much La or Zr, and only 0.4 to 0.6 of the four highest measured constants, those of Nb₂O₅, SrTa₂O₆, LaLuO₃ and a bismuth borate.", "electronic_dielectric_constant": 3.29, "static_dielectric_constant": 8.11, "mean_born_charges_e": {"Al": 2.78, "N": -2.26, "O": -1.92, "Si": 3.2}}, "run_times": ["r²SCAN+rVV10 relaxation, perturbation theory with a field and Allen–Feldman sums in our DFT code, 6 runs (98 to 103 atoms): 330 to 367 s each on 16 vCPUs (AMD EPYC)."]}